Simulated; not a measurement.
{"formula": "RuB2", "space_group": "Pmmn", "property": "phonon-limited electrical resistivity", "method": {"name": "Harmonic phonons and their coupling to the electrons by linear response in r²SCAN, without spin–orbit coupling, and then the Boltzmann equation, whose result our own script scales to the converged plasma energy", "program": "dft", "known_error": "In our tests it gave 0.35 to 1.6 times the measured resistivities of 37 compounds, and typically 0.85 times."}, "notes": ["The mesh of phonons stands for a supercell 11 Å wide. The electrons' smearing of 0.4 eV, with which the phonons were calculated, can hide a weak charge-density wave. For the sums over the Fermi surface, the phonons and their coupling were interpolated onto a much denser mesh.", "The resistivity that is given without an axis is the inverse of the conductivity's mean over directions, the mean free path is a mean too, and the plasma energy a root mean square.", "In our tests on 20 superconductors, λ in r²SCAN was typically 1.5 times the value inferred from experiment."], "caution": "The crystal's structure or ground state is in some doubt; see the notes after the results.", "structure": {"origin_choice": 2, "cell": {"a": 2.868, "b": 4.642, "c": 4.039}, "sites": [["Ru", "2a", 0.25, 0.25, 0.1534], ["B", "4e", 0.25, 0.0541, 0.6375]], "relaxed_in": "r²SCAN", "starting_structure": "a measured one from the Crystallography Open Database"}, "values": {"resistivity_300K_microohm_cm": 28, "resistivity_by_axis_300K_microohm_cm": {"a": 28, "b": 23, "c": 39}, "resistivity_rise_300K_percent_per_K": 0.42, "resistivity_77K_microohm_cm": 2.8, "resistivity_of_8nm_wire_along_best_of_three_axes_300K_microohm_cm": 40, "current_weighted_mean_free_path_300K_nm": 8.9, "drude_lifetime_300K_fs": 13, "electronic_thermal_conductivity_by_wiedemann_franz_300K_W_per_m_K": 26, "plasma_energy_eV": 3.6, "plasma_energy_by_axis_eV": {"a": 3.2, "b": 4.3, "c": 3.3}, "root_mean_square_fermi_speed_1e6_m_per_s": 0.5, "states_of_both_spins_at_fermi_level_per_eV_per_atom": 0.18, "electron_phonon_coupling_lambda": 0.39, "transport_electron_phonon_coupling": 0.41, "phonon_energy_below_which_half_of_the_transport_coupling_lies_meV": 24, "phonon_energy_below_which_half_of_the_resistivity_at_77K_lies_meV": 21}, "measured": ["The measured resistivity is about 22.5 μΩ cm, at 315 K, by electrical transport, on a polycrystal (Singh et al., arXiv:1709.06954, 2017).", "A measured resistivity includes scattering by defects, and in a magnet by spins.", "Measured: electron–phonon coupling constant 0.37 (polycrystal, by McMillan's formula, McMillan formula).", "Measured: resistivity 22.5 μΩ cm (orthorhombic layered, puckered boron honeycomb, 315 K, electrical transport)."], "ground_state": {"method": "r²SCAN", "program": "dft", "energy_above_hull_meV_per_atom": 0, "magnetic_order": "none"}, "notes_on_the_results": {"notes": ["In μΩ cm, the resistivity is 1207 times the transport coupling, λ_tr, over the square of the plasma energy in eV, times 0.84 for how fully 300 K excites the phonons, and times 0.90 for the rest: the current favours the states that scatter least, and the bands change within kT of the Fermi level. The rise with temperature and the value at 77 K are by Ziman's formula, which at 77 K lay 10 to 80% above the full Boltzmann equation in our tests.", "The wire is a square one along b, the best of three directions at right angles, whose walls scatter every electron diffusely. Wires in other directions may differ: in our two tests on cubic metals, they gave up to 7% more in NiAl, and about twice as much in ReO₃.", "The mean free path isn't scaled to the converged plasma energy, and its convergence with the mesh for the Fermi surface wasn't checked. With an eighth of the points on the mesh for the Fermi surface, the resistivity comes out within 1%, and the wire's differs by 8%. The full mesh's density of states is within 3% of the converged one. The phonons' own mesh wasn't refined. At q = (0, 0, 0.5), q = (0, 0.5, 0), q = (0, 0.5, 0.5), q = (0.5, 0, 0.5), q = (0.5, 0.5, 0) and q = (0.5, 0.5, 0.5) in the reciprocal axes of the cell that is given, where a distortion would double the primitive cell, the phonons are merely interpolated, so an instability there could be missed.", "The remaining notes are on the crystal's structure and ground state.", "Learned potentials relaxed some other structures of this formula and put them higher, and DFT didn't calculate them, so one may still be lower."]}, "run_times": {"this_property": ["r²SCAN single point, 2 runs (6 atoms): 5 s (168 k-points) and 13 s (1,584 k-points) on 4 vCPUs (AMD EPYC).", "r²SCAN relaxation (6 atoms, 672 k-points, 4 steps): 12 s on 4 vCPUs (AMD EPYC).", "r²SCAN DFPT electron–phonon coupling with its ground state, Boltzmann resistivity and Eliashberg equations (6 atoms, 972 k-points, 36-point q-mesh, 18,432-point fine k- and q-mesh): 65 min on 60 vCPUs (Intel Xeon).", "Together these used 65 vCPU-hours."]}}